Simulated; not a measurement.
{"formula": "Fe3Ni6Ir", "space_group": "P2_1/m", "property": "magnetic ground state among collinear orders", "method": {"name": "r²SCAN", "program": "dft", "known_error": "On metals of V to Ni other than oxides and halides in our tests, it told rightly whether a magnet has a net moment or is an antiferromagnet in 82 of 96, made strong magnets' net moments 14% too large on average, and gave moments to 13 of 22 that have no magnetic order. Its competing phases and elements may have used any of our builds. Put on one zero, their energies agreed within 0.13 meV per atom in nine of ten, but about one magnetic run in fifty ended in another state."}, "notes": ["The moments are spins alone, and a site's is that within a sphere whose radius is about 0.4 of its atom's shortest bond.", "A label such as Fe1 counts that element's sites, in the structure's order.", "The values with spin–orbit coupling rest on a further run, with no atom moved and the spins started along c. All the others leave it out.", "Moments that are too large can reverse the polarisation's sign, as they do in iron.", "r²SCAN puts the magnetic metals Cr, Fe and Co too low in energy beside many of their compounds, so one that has been made can seem unstable, most of all where that element is among its competing phases.", "In our tests r²SCAN made most magnetic metals' net moments too large, a few by over half. A weak moment can be several times too large, and even a large one may not be real."], "caution": "Some of these results are doubtful; see the notes after them.", "structure": {"cell": {"a": 6.714, "b": 4.113, "c": 8.756, "beta": 109.21}, "sites": [["Fe", "2e", 0.0927, 0.25, 0.2269], ["Fe", "2e", 0.2985, 0.25, 0.0306], ["Fe", "2e", 0.6926, 0.25, 0.6346], ["Ni", "2e", 0.1078, 0.25, 0.741], ["Ni", "2e", 0.3079, 0.25, 0.5366], ["Ni", "2e", 0.4945, 0.25, 0.3273], ["Ni", "2e", 0.5, 0.25, 0.8326], ["Ni", "2e", 0.6921, 0.25, 0.1308], ["Ni", "2e", 0.8953, 0.25, 0.9335], ["Ir", "2e", 0.8944, 0.25, 0.4301]], "relaxed_in": "r²SCAN", "starting_structure": "a calculated one from the Alexandria database"}, "values": {"magnetic_order": "ferromagnetic", "kind_of_order_is_decided_in_this_method": true, "net_moment_μB_per_formula_unit": 14.12, "magnetisation_T": 1.44, "site_moments_μB": {"Fe1": 3.05, "Fe2": 3.14, "Fe3": 3.08, "Ni1": 0.83, "Ni2": 0.81, "Ni3": 0.86, "Ni4": 0.83, "Ni5": 0.84, "Ni6": 0.82, "Ir": 0.64}, "spin_polarisation_at_fermi_level_percent": -50, "with_spin_orbit": {"sizes_of_spin_moments_μB": {"Fe": 3.09, "Ni": 0.83, "Ir": 0.62}, "net_spin_moment_μB_per_formula_unit": 14.11}, "without_it_on_the_same_k_points": {"sizes_of_spin_moments_μB": {"Fe": 3.09, "Ni": 0.84, "Ir": 0.65}, "net_spin_moment_μB_per_formula_unit": 14.2}, "list_of_orders": [{"order": "parallel spins", "energy_meV_per_magnetic_atom": 0}, {"order": "spins opposed in none of the Fe1–Fe2 pairs at 2.54 Å, none of the Fe1–Fe3 pairs at 2.57 Å, none of the Fe1–Fe2 pairs at 3.51 Å, all of the Fe3–Fe3 pairs at 3.53 Å and none of the Fe2–Fe2 pairs at 3.58 Å", "energy_meV_per_magnetic_atom": 33}, {"order": "spins opposed in none of the Fe1–Fe2 pairs at 2.54 Å, none of the Fe1–Fe3 pairs at 2.57 Å, all of the Fe1–Fe2 pairs at 3.51 Å, none of the Fe3–Fe3 pairs at 3.53 Å and none of the Fe2–Fe2 pairs at 3.58 Å", "energy_meV_per_magnetic_atom": 58}, {"order": "spins opposed in all of the Fe1–Fe2 pairs at 2.54 Å, all of the Fe1–Fe3 pairs at 2.57 Å, all of the Fe1–Fe2 pairs at 3.51 Å, none of the Fe3–Fe3 pairs at 3.53 Å and none of the Fe2–Fe2 pairs at 3.58 Å", "energy_meV_per_magnetic_atom": 70}]}, "ground_state": {"method": "r²SCAN", "program": "dft", "energy_above_hull_meV_per_atom": 73}, "notes_on_the_results": {"notes": ["By their coarse meshes of k-points, the list's energies can be several meV off.", "The polarisation is averaged over about 0.1 eV, and is negative since it favours the minority spin.", "This is the lowest state found from 37 collinear starts. The list's distances and energies, per Fe or Ni atom, are from rougher runs with fewer k-points, on the structure relaxed from parallel spins. With the two compared states relaxed and with the full k-points, the best other state lies 31 meV per Fe or Ni atom higher. The list leaves out further states, from +62 up."]}}